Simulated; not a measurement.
{"formula": "GeIr2Se5", "space_group": "P2/m", "property": "one free layer's structure and bands, and the energy to peel it off the crystal", "method": {"name": "r²SCAN+rVV10, with HSE06 for the gap that is marked so", "program": "dft", "known_error": "In our tests its exfoliation energies lay within the wide scatter of measurements for three crystals and 35% under the one measurement for a fourth, the gaps of 11 monolayers were on average a fifth narrower than tunnelling spectra give on a substrate (which itself narrows them), and the ionisation energies of three dichalcogenides were within 0.15 eV of the usual values on a substrate, so that with the narrow gaps their affinities came out 0.4 to 0.6 eV too large, while wide-gap BN's ionisation energy was 1.5 eV too small. Those tests were all without HSE06."}, "notes": ["X lies along the layer's a, and Y along its b.", "The layer's other figures leave out spin–orbit coupling.", "The shortest contact between the crystal's layers is Se–Se.", "The layer was relaxed with about 14 Å of vacuum between its images, keeping its symmetry, and wasn't tested for distortions or unstable vibrations. Its cell is converged to about 0.3% by its stress, with any steps made between relaxations in fixed cells.", "The space group and the ground state are the bulk crystal's, as are the sizes of the errors in the later notes, though their warnings about the method hold for the layer too."], "caution": "Some of these results are doubtful; see the notes after them.", "values": {"exfoliation_energy_meV_per_Å2": 19.2, "exfoliation_energy_meV_per_atom": 34, "layer_band_gap_eV": 1.08, "layer_gap_is_direct": false, "layer_least_direct_gap_eV": 1.48, "layer_valence_top_at": "a point 0.3 of the way from Γ to X", "layer_conduction_bottom_at": "S", "layer_band_gap_hse06_eV": 1.68, "layer_band_gap_with_spin_orbit_eV": 1.05, "layer_ionisation_energy_eV": 6.25, "layer_electron_affinity_eV": 5.17, "layer_magnetic_order": "none", "layer_thickness_between_outermost_nuclei_Å": 11.05, "layer_strain_when_freed_percent": {"least": -0.2, "greatest": -0.1}, "layer_spacing_in_the_crystal_Å": 12.03, "shortest_contact_between_layers_Å": 3.72}, "structure": {"free_layer": {"layer_group_in_its_standard_setting": "p2/m11", "cell": {"a": 3.699, "b": 7.653, "gamma": 90.0}, "columns": ["element", "x", "y", "height_Å"], "atoms": [["Ge", 0.0, 0.9531, -4.023], ["Ge", 0.0, 0.0469, 4.023], ["Ir", 0.5, 0.3041, -1.877], ["Ir", 0.0, 0.8012, -1.87], ["Ir", 0.0, 0.1988, 1.87], ["Ir", 0.5, 0.6959, 1.877], ["Se", 0.5, 0.9268, -5.524], ["Se", 0.0, 0.2689, -3.556], ["Se", 0.5, 0.6111, -2.78], ["Se", 0.5, 0.9925, -1.282], ["Se", 0.0, 0.3452, -0.322], ["Se", 0.0, 0.6548, 0.322], ["Se", 0.5, 0.0075, 1.282], ["Se", 0.5, 0.3889, 2.78], ["Se", 0.0, 0.7311, 3.556], ["Se", 0.5, 0.0732, 5.524]], "relaxed_in": "r²SCAN+rVV10"}, "bulk_crystal": {"cell": {"a": 7.665, "b": 3.703, "c": 12.342, "beta": 102.93}, "sites": [["Ge", "2m", 0.1674, 0, 0.3343], ["Ir", "2m", 0.2545, 0, 0.1553], ["Ir", "2n", 0.248, 0.5, 0.844], ["Se", "2m", 0.1626, 0, 0.7049], ["Se", "2m", 0.3357, 0, 0.9733], ["Se", "2n", 0.0459, 0.5, 0.1067], ["Se", "2n", 0.2415, 0.5, 0.4586], ["Se", "2n", 0.4719, 0.5, 0.2308]], "relaxed_in": "r²SCAN+rVV10", "starting_structure": "a guess, made by putting other elements into another crystal's structure, and relaxing or resizing it with learned potentials"}}, "ground_state": {"method": "r²SCAN+rVV10", "program": "dft", "energy_above_hull_meV_per_atom": 0, "magnetic_order": "none"}, "notes_on_the_results": {"notes": ["Where the edges lie is less sure than the gap, since other valleys may come close.", "In HSE06, by the DFT code, at the same positions and without spin–orbit coupling, the layer's gap is 1.68 eV, indirect by 0.29 eV. The crystal's gap in HSE06 is 1.30 eV.", "In the DFT code's r²SCAN+rVV10, the layer's gap is 1.05 eV with spin–orbit coupling and 1.08 eV without.", "The remaining notes are on the crystal's structure and ground state.", "At its size, the gap in r²SCAN+rVV10 is typically 20 to 40% too narrow, by our tests, and can be under half the real one."]}, "run_times": {"this_property": ["r²SCAN+rVV10 single point, 9 runs (16 atoms): from 9 s to 18 s (both of those: 108 k-points) on 16 vCPUs (AMD EPYC), summing to 2.0 min.", "r²SCAN+rVV10 single point, 2 runs (16 atoms, 18 k-points, cell with vacuum): 14 to 19 s each on 4 vCPUs (AMD EPYC).", "r²SCAN+rVV10 relaxation in a fixed cell, 4 runs (16 atoms, 36 k-points, cell with vacuum): from 15 s (4 steps) to 22 s (5 steps) on 16 vCPUs (AMD EPYC), summing to 77 s.", "r²SCAN+rVV10 single point with band energies, 4 runs (16 atoms, 18 k-points, cell with vacuum): from 15 s (bands at 28 k-points) to 36 s (bands at 46 k-points) on 16 vCPUs (AMD EPYC), summing to 94 s.", "HSE06 single point with band energies (16 atoms, 18 k-points, bands at 4 k-points, cell with vacuum): 38 s on 32 vCPUs (AMD EPYC).", "HSE06 single point with band energies (16 atoms, 48 k-points, bands at 8 k-points): 51 s on 16 vCPUs (AMD EPYC).", "r²SCAN+rVV10+SOC single point with band energies (16 atoms, 18 k-points, bands at 14 k-points, cell with vacuum): 35 s on 16 vCPUs (AMD EPYC).", "Together these used 2.1 vCPU-hours."]}}